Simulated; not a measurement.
{"formula": "TaV6Al", "space_group": "Amm2", "property": "magnetic ground state among collinear orders", "method": {"name": "r²SCAN", "program": "dft", "known_error": "On metals of V to Ni other than oxides and halides in our tests, it told rightly whether a magnet has a net moment or is an antiferromagnet in 82 of 96, made strong magnets' net moments 14% too large on average, and gave moments to 13 of 22 that have no magnetic order. Its competing phases and elements may have used any of our builds. Put on one zero, their energies agreed within 0.13 meV per atom in nine of ten, but about one magnetic run in fifty ended in another state."}, "notes": ["The moments are spins alone, and a site's is that within a sphere whose radius is about 0.4 of its atom's shortest bond.", "A label such as V3 counts that element's sites, in the structure's order.", "The values with spin–orbit coupling rest on a further run, with no atom moved and the spins started along c. All the others leave it out.", "Plain r²SCAN's moments in the antiferromagnetic metals that we tested were about right where the measured ones are large, but 1 to 2 μB too high where those are about 2 μB or less. Plain r²SCAN also gives moments, small or large, to many metals that have no magnetic order."], "caution": "Some of these results are doubtful; see the notes after them.", "values": {"magnetic_order": "antiferromagnetic", "kind_of_order_is_decided_in_this_method": false, "net_moment_μB_per_formula_unit": 0.0, "site_moments_μB": {"V3": [0.62, -0.62], "V4": [0.57, -0.57]}, "with_spin_orbit": {"sizes_of_spin_moments_μB": {"V": {"from": 0.02, "to": 0.6}}, "net_spin_moment_μB_per_formula_unit": 0.11}, "without_it_on_the_same_k_points": {"sizes_of_spin_moments_μB": {"V": {"from": 0.02, "to": 0.6}}, "net_spin_moment_μB_per_formula_unit": 0.12}, "list_of_orders": [{"order": "the ground state's order (spins opposed in all of the V3–V3 pairs at 2.69 Å, all of the V4–V4 pairs at 2.95 Å and none of the V3–V4 pairs at 3.01 Å)", "energy_meV_per_magnetic_atom": -2.8}, {"order": "spins opposed in all of the V3–V3 pairs at 2.69 Å, none of the V4–V4 pairs at 2.95 Å and half of the V3–V4 pairs at 3.01 Å", "energy_meV_per_magnetic_atom": -1.5}, {"order": "spins opposed in all of the V3–V3 pairs at 2.69 Å, all of the V4–V4 pairs at 2.95 Å and all of the V3–V4 pairs at 3.01 Å", "energy_meV_per_magnetic_atom": -1.3}, {"order": "parallel spins (0.3 μB on only 3/5 of the V)", "energy_meV_per_magnetic_atom": 0}]}, "structure": {"cell": {"a": 4.227, "b": 6.162, "c": 8.717}, "sites": [["Ta", "2a", 0, 0, 0], ["V", "2a", 0, 0, 0.4799], ["V", "2b", 0.5, 0, 0.7395], ["V", "4d", 0, 0.2206, 0.7387], ["V", "4e", 0.5, 0.2404, 0.4918], ["Al", "2b", 0.5, 0, 0.2401]], "relaxed_in": "r²SCAN", "starting_structure": "a calculated one from the Alexandria database"}, "ground_state": {"method": "r²SCAN", "program": "dft", "energy_above_hull_meV_per_atom": 109}, "notes_on_the_results": {"notes": ["By their coarse meshes of k-points, the list's energies can be several meV off.", "The magnetic order is undecided, since the lowest states are too close to rank with confidence. One of them has a net moment of 1.0 μB per formula unit, and the values are for another. Spins are opposed in all of the V3–V3 pairs at 2.72 Å and in all of the V4–V4 pairs at 2.96 Å. The spins form (011) layers 1.1 to 1.5 Å apart, two up and two down. DFT often gives a metal weak moments that the real one lacks, so this one's may not be real.", "This is the lowest state found from ten collinear starts. The list's distances and energies, per magnetic atom, are from rougher runs with fewer k-points, on the structure relaxed from parallel spins. With the two compared states relaxed and with the full k-points, this state lies 2.9 meV per magnetic atom below parallel spins. The list leaves out the state without moments, which lies at +1.7. The atoms that count as magnetic here are 2/3 of the V."]}}